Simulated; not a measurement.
{"formula": "C17H12MnNO4", "space_group": "P-1", "property": "band gap", "method": {"name": "HSE06, without phonons or spin–orbit coupling, but for the values that name the coupling", "program": "dft", "known_error": ""}, "notes": ["Coordinates of k are in the reciprocal axes of the conventional cell."], "structure": {"cell": {"a": 7.41, "b": 9.357, "c": 11.104, "alpha": 103.68, "beta": 101.25, "gamma": 98.83}, "sites": [["N", "2i", 0.1689, 0.2701, 0.0633], ["H", "2i", 0.0825, 0.6791, 0.4469], ["H", "2i", 0.1205, 0.4339, 0.7704], ["H", "2i", 0.2702, 0.9413, 0.5027], ["H", "2i", 0.2698, 0.0782, 0.3391], ["H", "2i", 0.252, 0.4822, 0.5405], ["H", "2i", 0.2877, 0.3963, 0.9602], ["H", "2i", 0.2941, 0.565, 0.1764], ["H", "2i", 0.2695, 0.234, 0.5767], ["H", "2i", 0.3377, 0.7587, 0.6328], ["H", "2i", 0.3904, 0.1269, 0.18], ["H", "2i", 0.458, 0.2134, 0.6933], ["H", "2i", 0.4951, 0.2379, 0.5468], ["Mn", "2i", 0.0637, 0.8639, 0.9131], ["C", "2i", -0.0094, 0.2329, 0.2516], ["C", "2i", 0.0302, 0.2477, 0.8415], ["C", "2i", 0.029, 0.3239, 0.7466], ["C", "2i", 0.0822, 0.7401, 0.3755], ["C", "2i", 0.0856, 0.8975, 0.1878], ["C", "2i", 0.1692, 0.3113, 0.9604], ["C", "2i", 0.1873, 0.8865, 0.4059], ["C", "2i", 0.2084, 0.7376, 0.9474], ["C", "2i", 0.1885, 0.9645, 0.3142], ["C", "2i", 0.2654, 0.9809, 0.8938], ["C", "2i", 0.3263, 0.339, 0.169], ["C", "2i", 0.3762, 0.4949, 0.2187], ["C", "2i", 0.3698, 0.5323, 0.6227], ["C", "2i", 0.4192, 0.6875, 0.6738], ["C", "2i", 0.4198, 0.2717, 0.6208], ["C", "2i", 0.4289, 0.2471, 0.2222], ["C", "2i", 0.4712, 0.4391, 0.6764], ["O", "2i", 0.0251, 0.3002, 0.3577], ["O", "2i", 0.0925, 0.9724, 0.0996], ["O", "2i", 0.3073, 0.6582, 0.9695], ["O", "2i", 0.3951, 0.0497, 0.8755]], "relaxed_in": "r²SCAN+rVV10", "starting_structure": "a measured one from the Crystallography Open Database"}, "values": {"band_gap_eV": 3.34, "gap_type": "indirect, but nearly direct", "valence_top_at": "zone-boundary point k = (0, 0.5, −0.5)", "conduction_bottom_at": "Γ", "least_direct_gap_eV": 3.35, "least_direct_gap_at": "zone-boundary point k = (0, 0.5, −0.5)", "band_gap_with_spin_orbit_eV": 3.34}, "ground_state": {"method": "r²SCAN+rVV10", "program": "dft", "energy_above_hull_meV_per_atom": 246, "band_gap_eV": 2.42, "magnetic_order": "none"}, "notes_on_the_results": {"notes": ["Spin–orbit coupling doesn't change the gap in r²SCAN on this structure, and so is taken not to change HSE06's.", "The remaining notes are on the crystal's structure and ground state.", "Its volume ends 6% smaller than in the measured structure from which it began. The calculation leaves out thermal and zero-point expansion."]}, "run_times": {"this_property": ["HSE06 single point with band energies (70 atoms, 12 k-points, bands at 5 k-points): 40 s on 32 vCPUs (Intel Xeon).", "r²SCAN single point, 2 runs (70 atoms): 12 s (12 k-points) and 32 s (60 k-points) on 16 vCPUs (Intel Xeon).", "r²SCAN single point with band energies, 2 runs (70 atoms, 12 k-points): 23 s (bands at 52 k-points) and 41 s (bands at 86 k-points) on 16 vCPUs (Intel Xeon).", "r²SCAN+SOC single point with band energies (70 atoms, 12 k-points, with a search for the band edges over many further k-points): 55 s on 16 vCPUs (Intel Xeon).", "Together these used 65 vCPU-minutes.", "Of these, the runs added for a study of the band edges with spin–orbit coupling (methods run: r²SCAN, r²SCAN+SOC) used 43 vCPU-minutes.", "A calculation may also rest on runs that weren't added for it."]}}